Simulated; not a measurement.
{"formula": "TaRu", "space_group": "P4/mmm", "property": "electron–phonon coupling and superconductivity", "method": {"name": "An attempt at harmonic phonons and their coupling to the electrons by linear response in r²SCAN, without spin–orbit coupling", "program": "dft", "known_error": "In our tests, several metals that have been made had an imaginary phonon in PBEsol, and of the 48 that didn't, three had one in r²SCAN."}, "notes": ["The remaining notes are on the crystal's structure and ground state.", "A real form can lie above another if it is made at high pressure or temperature. DFT can also misrank two forms, as r²SCAN puts rutile above anatase, and hcp Co above bcc."], "caution": "The crystal's structure or ground state is in some doubt; see the notes after the results.", "values": {"electron_phonon_coupling_lambda": null, "superconducting_temperature_K": null}, "structure": {"cell": {"a": 3.044, "c": 3.393}, "sites": [["Ta", "1a", 0, 0, 0], ["Ru", "1d", 0.5, 0.5, 0.5]], "relaxed_in": "r²SCAN", "starting_structure": "a measured one from the Crystallography Open Database"}, "ground_state": {"method": "r²SCAN", "program": "dft", "energy_above_hull_meV_per_atom": 76, "magnetic_order": "none"}, "notes_on_the_results": {"notes": ["No value is given. In r²SCAN it has an imaginary harmonic phonon, of 18.2i meV at q = (0.17, 0.17, 0.5) in the reciprocal axes of the cell that is given. The crystal may distort, or be held by its atoms' own motion, or the functional may be wrong. In that phonon, Ru has 75% of the atoms' mean square displacement and Ta 25%. That displacement is 75% along c and 25% in the plane of a and b. Of the mean square motion between Ru and its nearest neighbours (Ta), 18% is along the bonds and the rest across them. Spin–orbit coupling is left out, which may matter with Ta.", "The remaining notes are on the crystal's structure and ground state.", "The crystal lies 76 meV per atom above another structure of this formula, one from our own calculations in space group P2/m."]}, "run_times": {"this_property": ["r²SCAN single point (2 atoms, 288 k-points): 5 s on 4 vCPUs (AMD EPYC).", "r²SCAN relaxation (2 atoms, 2,816 k-points, 5 steps): 8 s on 4 vCPUs (AMD EPYC 9R45).", "r²SCAN relaxation (2 atoms, 6,656 k-points, 4 steps): 10 s on 16 vCPUs (AMD EPYC).", "r²SCAN DFPT electron–phonon coupling with its ground state, Boltzmann resistivity and Eliashberg equations, stopped early after an imaginary phonon (2 atoms, 1,458 k-points, 54-point q-mesh): 53 s on 16 vCPUs (AMD EPYC).", "Together these used 18 vCPU-minutes."]}}